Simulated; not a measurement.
{"formula": "CrSeBr", "space_group": "Pmmn", "property": "electric field gradients and quadrupole couplings", "method": {"name": "r²SCAN+rVV10", "program": "dft", "known_error": "In our tests on 74 crystals, none a known magnet or with a U, 83 quadrupole couplings lay typically 10% from the measured ones, but small ones can be far off, and in four salts with nearly degenerate d orbitals Fe's Mössbauer splittings were mostly 1.6 to 3 times too large."}, "notes": ["The gradients are for atoms at rest. Vzz is the tensor's principal value of largest size. A coupling is the size of eQVzz/h, for the isotope's tabulated quadrupole moment Q (Stone, IAEA, INDC(NDS)-0833, 2021).", "The gradients are those of the magnetic state, whose order, uneven filling of the orbitals or slight distortion can give a site a gradient or an asymmetry that the structure's symmetry forbids. Where it makes a site's atoms differ, the largest is given. An NQR line leaves out the hyperfine field of that order, which would split it.", "The remaining notes are on the crystal's structure and ground state.", "Without a U, the gap in r²SCAN+rVV10 of a compound with moments on an open d shell can be several times too narrow.", "r²SCAN+rVV10 can choose the wrong magnetic order, or give one to a crystal that really has none."], "caution": "Some of these results are doubtful; see the notes after them.", "structure": {"origin_choice": 2, "cell": {"a": 3.613, "b": 5.032, "c": 7.791}, "sites": [["Cr", "2a", 0.25, 0.25, 0.1367], ["Se", "2b", 0.25, 0.75, 0.0866], ["Br", "2b", 0.25, 0.75, 0.639]], "relaxed_in": "r²SCAN+rVV10", "starting_structure": "a calculated one, made by putting other elements into a structure from the Materials Project or the Crystallography Open Database and relaxing it with the learned potential PET-OMat"}, "values": {"sites": {"Cr": {"Vzz_1e21_V_per_m2": 2.92, "asymmetry": 0.37, "isotope": "53Cr", "quadrupole_coupling_size_MHz": 10.6, "highest_NQR_line_MHz": 5.41}, "Se": {"Vzz_1e21_V_per_m2": 5.23, "asymmetry": 0.95}, "Br": {"Vzz_1e21_V_per_m2": -21.3, "asymmetry": 0.16, "Vzz_axis": "along b", "isotope": "79Br", "quadrupole_coupling_size_MHz": 159, "highest_NQR_line_MHz": 79.8}}}, "ground_state": {"method": "r²SCAN+rVV10", "program": "dft", "energy_above_hull_meV_per_atom": 9, "magnetic_order": "ferromagnetic", "kind_of_order_is_decided_in_this_method": false}, "notes_on_the_results": {"notes": ["By Löwdin's projections, Br's p orbital along the axis of Vzz holds 1.92 electrons, and the two across it 1.73 each on average. These counts move charge from anions to cations, so they compare only between sites with like neighbours, and to about 0.03 electron. In our tests an imbalance of under 0.2 electron followed the gradient poorly.", "Where the asymmetry is near 1, Vzz's sign and axis say little.", "The remaining notes are on the crystal's structure and ground state.", "The crystal lies 9 meV per atom above another structure of this formula, one from our own calculations in space group P3m1.", "The magnetic order is undecided, since the lowest states are too close to rank with confidence.", "The gap depends on the order: in r²SCAN+rVV10 and on the same k-points, another state, with opposed spins and no net moment, has a gap that is 0.15 eV wider."]}, "run_times": {"this_property": ["r²SCAN+rVV10 single point with electric field gradients (6 atoms, 280 k-points, spin-polarised): 55 s on 4 vCPUs (Intel Xeon).", "r²SCAN+rVV10 single point (6 atoms, 280 k-points, spin-polarised): 64 s on 4 vCPUs (Intel Xeon).", "Together these used 7.9 vCPU-minutes."]}}